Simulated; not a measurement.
{"formula": "Pr2BiO2", "space_group": "I4/mmm", "property": "electron–phonon coupling and superconductivity", "method": {"name": "An attempt at harmonic phonons and their coupling to the electrons by linear response in r²SCAN, without spin–orbit coupling, and then at the isotropic Eliashberg equations, with an assumed μ* of 0.13, the conventional value (arXiv:cond-mat/9604124), which we take at the phonons' root mean square energy", "program": "our DFT code", "known_error": "In our tests, several metals that have been made had an imaginary phonon in PBEsol, and of the 48 that didn't, three had one in r²SCAN."}, "notes": ["Our DFT code relaxed the crystal again in r²SCAN, where its volume is the same. Linear response gave its harmonic phonons and their coupling to the electrons, on a mesh that stands for a supercell 11 Å wide. The electrons' smearing of 0.4 eV, with which the phonons were calculated, can hide a weak charge-density wave. For the sums over the Fermi surface, the phonons and their coupling were interpolated onto a much denser mesh.", "The 4f moments of Pr, which would break the pairs and could remove any transition, are left out. Spin–orbit coupling is left out, which may matter with Bi.", "The remaining notes are on the crystal's structure and ground state.", "Pr is calculated as trivalent, with its 4f electrons held in the core, so their moment and levels are left out. Its PAW file is pslibrary's, regenerated with an added f projector that was set by agreement with VASP.", "The ground state's values with spin–orbit coupling are our DFT code's without it, plus the changes that VASP finds in r²SCAN, since our DFT code can't add it with our PAW files that hold 4f electrons in the core."], "caution": "Some of these results are doubtful; see the notes after them.", "structure": {"cell": {"a": 4.046, "c": 14.095}, "sites": [["Pr", "4e", 0, 0, 0.3353], ["Bi", "2a", 0, 0, 0], ["O", "4d", 0, 0.5, 0.25]], "relaxed_in": "r²SCAN", "starting_structure": "a calculated one from the Materials Project"}, "values": {"electron_phonon_coupling_lambda": null, "superconducting_temperature_without_4f_moments_K": null}, "ground_state": {"method": "r²SCAN", "program": "our DFT code", "energy_above_hull_meV_per_atom": 0, "magnetic_order_without_4f_moments": "none"}, "notes_on_the_results": {"notes": ["No value is given. In r²SCAN it has an imaginary harmonic phonon, of 2.9i meV at q = (0.2, 0.2, 0) in the reciprocal axes of the cell that is given. The crystal may distort, or be held by its atoms' own motion, or the functional may be wrong. A mode this small can also come from too few k-points. In that phonon, Bi has 85% of the atoms' mean square displacement. That displacement is 100% in the plane of a and b. Of the mean square motion between Bi and its nearest neighbours (Pr and Bi), 37% is along the bonds and the rest across them. There were 2 runs, in which the phonons' mesh, the k-points and the Fermi surface's mesh stood for supercells of the following widths. At 11, 33 and 89 Å, some phonons came out imaginary between the calculated wavevectors, and λ was 0.60. At 14, 28 and 113 Å, a calculated phonon was imaginary, at 2.9i meV. The last run that gave numbers is the one at 11, 33 and 89 Å.", "The run's numbers follow all the same. They may be far off.", "Coupling: λ = 0.60, with 0.14 states per eV per atom at r²SCAN's Fermi level. The phonons that couple have a logarithmic mean of 4.3 meV and a root mean square of 6.8 meV, so λ⟨ω²⟩ = 28 meV². That product goes inversely as the mass of the atoms that move, so it weighs light atoms most, and compares the strength of scattering only between crystals of like masses. The highest phonon is 69.7 meV.", "Phonons under 4.1 meV give half of λ. By wavevector, the 22% of the zone that couples most strongly gives half. The three lowest of the 15 branches give 96%. By the atoms that move, Pr gives 0.05, Bi gives 0.54 and O gives 0.01.", "Transition: the isotropic Eliashberg equations give 0.79 K with an assumed repulsion of μ* = 0.13 at the phonons' root mean square energy, 1.1 K with 0.10 and 0.53 K with 0.16. McMillan's formula gives 0.82 K, and Allen and Dynes's 0.84 K.", "The anisotropic equations, which let the gap vary over the Fermi surface as it can in a clean crystal, and follow the density of states away from the Fermi level, give 0.87 K. At a quarter of that temperature, the middle 90% of the states at the Fermi level have gaps of 0.079 to 0.154 meV, a spread of 59% of their mean. With a transition under 1 K, that spread is unsure, and isn't among the values.", "The coupling makes the electrons 1 + λ = 1.60 times as heavy, and with that their heat capacity over the temperature is γ = 2.65 mJ/(mol K²) per formula unit. The bands alone give a plasma energy of E = 4.3 eV and a Fermi speed of v = 1.07 × 10⁶ m/s, in the mean over directions. Without defects, the London penetration depth is then ħc√(1 + λ)/E = 58 nm. Mitrović's fit gives a superconducting gap of Δ = 0.122 meV for the isotropic transition, and so a coherence length of ħv/(πΔ(1 + λ)) = 1150 nm.", "With an eighth of the points on the mesh for the Fermi surface, λ comes out 5% lower, and the transition 0.2 K lower. That is usually mostly the coarser mesh's own error, and no error bar. The full mesh's density of states is within 3% of the converged one. These numbers are from the run at 11, 33 and 89 Å. The phonons were calculated directly at none of the wavevectors that would double the primitive cell, so an instability there could be missed. The usual correction of the interpolated phonons, from a finer mesh of k-points, couldn't be had, so they are interpolated plainly, which can put λ a fifth or more off."]}, "run_times": {"this_property": ["Our DFT code, r²SCAN single point, 2 runs (5 atoms): 6 s (72 k-points) and 9 s (800 k-points) on 4 vCPUs (AMD EPYC).", "Our DFT code, r²SCAN relaxation (5 atoms, 400 k-points, 3 steps): 9 s on 4 vCPUs (AMD EPYC).", "Our DFT code, r²SCAN DFPT electron–phonon coupling with its ground state, Boltzmann resistivity and Eliashberg equations (5 atoms, 243 k-points, 9-point q-mesh, 4,608-point fine k- and q-mesh): 12 min on 16 vCPUs (AMD EPYC).", "Our DFT code, r²SCAN DFPT electron–phonon coupling with its ground state, Boltzmann resistivity and Eliashberg equations, stopped early after an imaginary phonon (5 atoms, 200 k-points, 25-point q-mesh): 88 s on 16 vCPUs (AMD EPYC).", "Together these used 3.5 vCPU-hours."]}}